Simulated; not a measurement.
{"formula": "Sm2Cu(SO4)2(TeO3)2", "space_group": "P-1", "property": "Bader charges", "method": {"name": "r²SCAN+U (U = 3 eV on Cu), with Bader's analysis of the density", "program": "our DFT code", "known_error": "In our tests on ten compounds of lanthanides with 4f in the core, our DFT code's charge on the lanthanide was 0.03 to 0.08 e higher than VASP's, and no other element's differed by more."}, "notes": ["Sites are numbered by element in the order of the structure's list, and are given only where an element's atoms differ by 0.05 e or more.", "A Bader charge is not an oxidation state: in a salt it's usually smaller, and in an alloy it also counts how the atoms share the space.", "Our own script averages the atoms' charges, and gives any maximum of the density on a bond between two like atoms of a non-metal or metalloid to those atoms.", "The values leave out spin–orbit coupling.", "The remaining notes are on the crystal's structure and ground state.", "Sm is calculated as trivalent, with its 4f electrons held in the core, so their moment and levels are left out. Its PAW file is pslibrary's, regenerated with an added f projector that was set by agreement with VASP.", "Sm's empty 4f level may really lie below the conduction band, and narrow the gap.", "VASP's runs for spin–orbit coupling didn't start from the ground state's filling of the orbitals, and with a U they may have ended in others.", "In our tests on ten oxides and oxychlorides of divalent Cu, the gap in r²SCAN with a U missed measured ones by 0.4 eV on average, and was from 1.0 too narrow to 0.4 too wide.", "The ground state's values with spin–orbit coupling are our DFT code's without it, plus the changes that VASP finds in r²SCAN+U, since our DFT code can't add it with our PAW files that hold 4f electrons in the core.", "r²SCAN+U can choose the wrong magnetic order, or give one to a crystal that really has none."], "structure": {"cell": {"a": 5.213, "b": 7.943, "c": 8.237, "alpha": 62.33, "beta": 74.12, "gamma": 85.5}, "sites": [["Sm", "2i", 0.0685, 0.2494, 0.5197], ["Cu", "1a", 0, 0, 0], ["Te", "2i", 0.4909, 0.7311, 0.1499], ["S", "2i", 0.2531, 0.7456, 0.754], ["O", "2i", 0.1355, 0.7476, 0.9354], ["O", "2i", 0.1456, 0.5839, 0.745], ["O", "2i", 0.1786, 0.9183, 0.5953], ["O", "2i", 0.2534, 0.9277, 0.1533], ["O", "2i", 0.2602, 0.5623, 0.3849], ["O", "2i", 0.272, 0.1856, 0.7617], ["O", "2i", 0.4542, 0.2602, 0.2809]], "relaxed_in": "r²SCAN+U (U = 3 eV on Cu)", "starting_structure": "a measured one from the Crystallography Open Database"}, "values": {"mean_charges_e": {"Sm": 2.33, "Cu": 1.27, "Te": 2.43, "S": 4.08, "O": -1.35}, "charges_of_unlike_sites_e": {"O1": -1.42, "O2": -1.42, "O3": -1.44, "O4": -1.24, "O5": -1.28, "O6": -1.25, "O7": -1.44}, "mean_basin_volumes_Å3": {"Sm": 15.1, "Cu": 8.9, "Te": 18.3, "S": 3.5, "O": 14.8}}, "ground_state": {"method": "r²SCAN+U", "program": "our DFT code", "energy_above_hull_meV_per_atom": 0, "magnetic_order_without_4f_moments": "antiferromagnetic"}, "run_times": {"this_property": ["Our DFT code, r²SCAN+U single point with Bader charges (42 atoms, 80 k-points, spin-polarised): 94 s on 16 vCPUs (AMD EPYC)."]}}